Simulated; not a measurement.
{"material": "amorphous Ge₃₁Te₅₆Se₁₃", "nominal_atomic_percent": {"Ge": 31.0, "Se": 13.0, "Te": 56.0}, "how_its_cells_were_made": "A learned potential (a NEP) cooled 6 melts of about 100 atoms (starting temperature 1200 K) at 0.7 K/ps, under 0.3 GPa, and another, PET-MAD, annealed them. VASP, in r²SCAN+rVV10 without spin, then relaxed each glass's atoms and volume at 0 K. The melts were cooled under a load, which was chosen to bring six trial glasses near their measured densities. So fast a quench leaves more disorder than a real glass has, and the composition may really crystallise or unmix.", "cell": "Number 1 of 6. One cell's values scatter about the glass's.", "atoms_in_the_cell": {"Ge": 31, "Se": 13, "Te": 56}, "structure": {"method": "A learned potential's quench, last relaxed in r²SCAN+rVV10 by our DFT code.", "cubic_cell_side_angstrom": 14.885, "positions_angstrom": {"Ge": [[14.06, 9.49, 6.94], [6.42, 13.01, 7.03], [4.94, 1.17, 9.75], [14.7, 7.77, 12.45], [8.33, 11.47, 13.89], [4.93, 4.82, 14.68], [5.92, 10.57, 7.06], [0.74, 13.47, 12.41], [8.31, 0.03, 13.11], [6.17, 6.0, 10.86], [3.01, 6.59, 4.94], [10.04, 4.75, 6.22], [12.87, 12.2, 13.68], [2.97, 8.62, 8.96], [11.56, 7.73, 10.5], [6.14, 4.93, 3.86], [8.21, 9.54, 3.67], [11.59, 1.16, 4.64], [0.48, 10.02, 11.29], [3.23, 12.51, 9.93], [11.45, 1.28, 7.1], [9.68, 12.54, 0.76], [0.55, 11.9, 3.41], [7.89, 7.7, 14.27], [4.08, 4.47, 8.01], [5.44, 13.61, 0.39], [9.97, 8.51, 7.03], [13.29, 13.16, 6.38], [2.57, 3.59, 3.06], [5.49, 1.88, 2.06], [1.0, 8.24, 2.56]], "Se": [[2.23, 8.81, 4.55], [6.38, 14.55, 2.39], [6.16, 9.41, 4.91], [6.01, 0.34, 13.6], [5.95, 3.09, 8.38], [9.35, 9.4, 13.47], [8.79, 12.83, 12.01], [3.83, 5.84, 2.8], [0.48, 8.72, 9.02], [10.31, 9.06, 4.74], [13.61, 0.33, 7.56], [0.59, 12.3, 5.81], [11.82, 11.58, 0.92]], "Te": [[5.67, 7.77, 12.91], [7.08, 3.83, 1.32], [3.04, 11.49, 2.62], [11.22, 0.84, 11.02], [7.33, 7.65, 2.01], [8.77, 13.47, 5.96], [5.89, 3.74, 12.38], [8.46, 6.44, 7.5], [12.69, 8.52, 13.94], [11.85, 5.52, 4.45], [13.2, 5.78, 0.56], [9.26, 6.02, 10.91], [14.66, 13.98, 2.01], [0.5, 11.36, 13.98], [2.86, 13.64, 0.77], [4.77, 2.57, 4.48], [3.39, 2.5, 0.59], [12.06, 3.32, 12.13], [3.21, 9.96, 11.37], [0.93, 5.62, 6.13], [11.77, 13.48, 4.3], [12.35, 11.34, 7.96], [5.86, 11.16, 14.57], [3.09, 14.41, 12.18], [9.98, 0.17, 0.24], [0.84, 0.79, 3.91], [4.34, 14.03, 5.8], [13.59, 14.79, 13.39], [12.23, 7.48, 7.81], [13.89, 9.87, 2.86], [3.09, 3.1, 11.2], [8.69, 1.92, 11.37], [14.72, 2.81, 12.56], [9.24, 10.35, 8.71], [5.05, 6.42, 6.51], [2.05, 3.08, 6.93], [6.25, 13.51, 9.52], [12.19, 10.35, 11.79], [1.55, 6.33, 13.86], [2.98, 0.23, 7.97], [9.57, 2.07, 3.26], [8.25, 2.99, 5.48], [9.44, 5.63, 13.67], [6.75, 9.24, 9.16], [9.44, 0.09, 8.26], [10.78, 6.32, 1.97], [3.33, 10.71, 7.31], [0.59, 2.63, 9.83], [2.49, 8.52, 0.42], [13.62, 6.0, 10.91], [0.27, 12.5, 10.05], [8.33, 12.07, 2.98], [3.15, 5.75, 10.16], [14.84, 5.83, 2.81], [13.65, 2.63, 3.91], [11.71, 3.71, 7.97]]}}, "density": {"method": "The volume that VASP's r²SCAN+rVV10 gave after the learned potential's quench.", "known_error": "It was about 4% under the measured density in 32 chalcogenide glasses and films.", "g_per_cm3": 5.25}, "thermal_conductivity": {"method": "Calculated by the harmonic theory of Allen and Feldman, in r²SCAN+rVV10 without spin, by our plane-wave PAW DFT code. That relaxed the cell's atoms again at its volume, to 0.003 eV/Å, and found its force constants by perturbation theory, at 300 eV and Γ. They were interpolated to 4×4×4 wavevectors. The long-ranged forces of the Born charges are left out in this cell, where the filled and empty levels at that k-point, which may be a defect's, lie within 0.5 eV, and the levels there are smeared by 0.05 eV. A mode's diffusivity sums its couplings to the others by the heat flux, and we gave that sum's delta function a Gaussian's standard deviation of 0.3 meV, which is four spacings of the lower half of the modes. The modes have Bose–Einstein statistics, and the structure is frozen at every temperature. Anharmonicity, the long free paths of sound waves, any electrons' heat and a film's interfaces are left out.", "known_error": "It usually reads low, and it failed its check on changes. For about 35 chalcogenide glasses and films at room temperature, it gave a median of about 0.75 of the measured value, and 0.6 to 1.15 for eight in ten. Most bulk selenides read about 0.7, as did Ge₂Sb₂Te₅, the best-measured film, while one laboratory's films and two Te-rich glasses mostly read high. It followed the changes among bulk Ge–Ga–Se glasses, but among like tellurides it did worse than assuming none. Other temperatures are unchecked, and many such glasses soften or crystallise below 600 K.", "at_300_k_w_per_m_k": 0.138, "along_x_y_and_z_at_300_k_w_per_m_k": [0.149, 0.141, 0.125], "by_temperature_w_per_m_k": {"100 K": 0.13, "150 K": 0.135, "200 K": 0.137, "250 K": 0.138, "300 K": 0.138, "400 K": 0.139, "500 K": 0.139, "600 K": 0.139}}, "run_times": ["r²SCAN+rVV10 relaxation, perturbation theory and Allen–Feldman sums in our DFT code (100 atoms): 2,884 s on 16 vCPUs (AMD EPYC)."]}